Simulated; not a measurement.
{"material": "amorphous SiO₂/largely crystalline HfO₂ with an oxide layer of 75% Ba and 25% Ti", "family": "dipole layers between amorphous silica and largely crystalline hafnia", "design": {"dopant": "Ba", "codopant": "Ti", "share": 25}, "added_cations_1e14_per_cm2": {"Ba": 5.44, "Ti": 1.81}, "method": "Learned potentials made this structure. NEP89 quenched the two films, and PET-MAD relaxed them, and then, with every mass set to 25 u, melted the middle of the stack at 5000 K, held it at 3200 K for 4.5 ps, cooled it to 1400 K in 9 ps and then to 100 K, and relaxed it. r²SCAN at 500 eV (PAW, Γ point, dipole correction) then relaxed it for up to 12 steps, towards 0.12 eV/Å. Atoms tagged 0 stayed where the potentials put them, and those tagged 2 moved as one body. The undoped stacks' and crystalline oxides' values were calculated beforehand in the DFT code, with the same PAW files. A threshold shift is the vacuum step of a blank, which is the same stack with a layer of HfO₂, less this stack's.", "check_against_measurements": "This method missed its check: for six elements, differences between mean shifts were 0.32 V off, where 0.25 was allowed and predicting no change gives 0.44. That supports a large change's direction, and not its size. The other quantities are unchecked. No measured shift was compared for Ba. Measured with Ti alone, in other stacks: about +0.25 V for 1 nm of its oxide (Maeng et al., Applied Physics Letters 96, 082905, 2010).", "limits": "There is no silicon channel, gate metal or fixed charge, and the layer was put at the interface by hand. The potentials have no explicit long-range electrostatics. PET-MAD's energies favour large dipoles more than r²SCAN's do, so it probably exaggerates differences between layers. The slab's free faces can set its gap. The melt's height is fixed by an assumed volume for each oxide, which the added thickness mostly repeats.", "note": "This is one small glass. Its step scatters from glass to glass by 0.6 to 1.2 V, depending on the layer, so only the mean of many is a prediction. A state's shares are as the DFT code divides it among the atoms, and another division would give other shares.", "zero_of_the_shifts": "The blank only adds HfO₂ to HfO₂, which should shift nothing, yet its vacuum step lies 0.26 ± 0.05 V from that of the stack with no layer, for an unknown cause. So the zero of these shifts is unsure by about that much, and those from the blank were mostly more negative than the measured ones.", "threshold_shift_of_all_cells_V": {"mean": -1.033, "standard_error": 0.081, "cells": 127, "mean_from_the_stack_with_no_layer": -0.768}, "r2SCAN": {"vacuum_step_hafnia_less_silica_eV": 0.088, "slab_gap_eV": 3.801, "highest_filled_state_shares": {"Si": 0.0, "O": 0.94, "Hf": 0.04, "Ba": 0.02, "Ti": 0.0}, "lowest_empty_state_shares": {"Si": 0.0, "O": 0.23, "Hf": 0.03, "Ba": 0.01, "Ti": 0.72}, "threshold_shift_V": -0.709, "largest_force_left_eV_per_angstrom": 0.09, "dopants": {"Ba": {"effective_coordination_number": 5.57, "oxygen_bond_angstrom": 2.727, "share_of_its_oxygens_on_Si": 0.5, "share_of_its_oxygens_on_Hf": 0.5}, "Ti": {"effective_coordination_number": 3.96, "oxygen_bond_angstrom": 1.832, "share_of_its_oxygens_on_Si": 0.33, "share_of_its_oxygens_on_Hf": 0.44}}, "Si_O_Si_bridges": 43, "oxygens_on_one_Si": 10, "O_O_bonds": 0}, "structure_from_the_learned_potentials": {"cell_angstrom": [10.5, 10.5, 30.0], "elements": "Si O O Si Si O O O O Si O O O Si O Si O Si O O O O Si O Si Si Si Si O O Si O O O Si Si Si Si O O O O Si O O O Si O O O O O O O O Si O O O O O O O O O Si O Si O Si O Si O O O Hf O O Hf O Hf Hf Hf O O Hf Hf O Hf O O O Hf O Hf O O O O O Hf Hf O O Hf O Hf O O O O O O Hf Hf O O Hf O O O O O Hf O Hf O O O Hf O Hf O O O Hf Hf O O Hf O O O O Ba Ba O O O O O O Ti Ba Ba Ba Ti Ba O O O O", "tags": "011110101110101011011100011100110011010010000101001111111101111000100001212211212121211222211211112122212211112111122122121122222212211212112121111111111111111111", "positions_angstrom": [[6.169, 8.598, 8.68], [8.067, 9.852, 13.398], [9.607, 3.112, 9.958], [10.255, 9.784, 10.336], [7.755, 5.529, 12.941], [3.147, 6.063, 6.921], [2.598, 5.162, 11.331], [7.966, 6.501, 6.178], [5.479, 8.018, 9.982], [7.109, 8.566, 13.456], [3.94, 8.84, 19.013], [3.481, 0.656, 8.341], [7.738, 7.134, 12.892], [1.668, 5.991, 7.611], [5.839, 8.916, 12.432], [1.436, 3.488, 6.312], [1.756, 4.57, 17.238], [1.993, 8.84, 11.949], [7.749, 8.847, 8.871], [4.321, 0.419, 14.423], [5.042, 1.346, 10.356], [1.389, 7.395, 11.633], [9.06, 3.06, 6.658], [9.16, 4.525, 7.302], [2.323, 1.757, 8.528], [9.691, 4.18, 11.169], [3.998, 5.087, 12.145], [1.525, 6.136, 10.626], [2.502, 4.258, 5.299], [5.231, 5.897, 5.521], [9.142, 8.17, 9.198], [8.238, 4.839, 11.537], [0.892, 1.212, 9.05], [1.892, 6.64, 9.091], [4.88, 8.072, 11.455], [9.7, 3.656, 14.112], [6.396, 6.218, 6.665], [0.354, 4.971, 16.504], [6.425, 4.864, 7.602], [9.197, 1.808, 7.691], [8.796, 5.057, 14.109], [5.918, 7.503, 7.52], [6.14, 3.351, 7.025], [2.119, 2.193, 6.976], [5.834, 2.175, 8.095], [2.924, 2.799, 9.631], [3.899, 4.96, 5.948], [3.492, 8.902, 11.353], [10.445, 3.09, 5.717], [4.702, 3.563, 6.276], [9.483, 9.016, 17.162], [1.067, 9.981, 11.235], [0.128, 5.36, 10.613], [1.714, 1.329, 14.728], [4.696, 6.537, 11.914], [3.894, 2.437, 10.894], [4.685, 3.762, 11.429], [9.297, 0.602, 10.226], [7.493, 2.953, 6.142], [3.889, 4.847, 13.747], [9.378, 8.456, 10.809], [10.39, 9.175, 8.796], [3.164, 1.717, 12.113], [9.209, 6.753, 8.509], [0.376, 6.528, 6.69], [5.028, 0.92, 8.759], [6.54, 8.32, 14.92], [9.854, 1.72, 9.173], [5.696, 10.062, 8.259], [9.309, 6.097, 7.06], [1.32, 4.409, 7.672], [5.294, 4.634, 14.649], [7.346, 10.172, 22.884], [7.304, 8.798, 19.013], [2.093, 2.437, 24.649], [5.597, 3.808, 23.174], [9.097, 6.257, 20.729], [0.339, 0.734, 18.939], [3.848, 6.392, 24.277], [2.178, 8.809, 21.0], [2.096, 3.807, 23.176], [5.624, 10.149, 19.033], [9.096, 9.058, 23.176], [5.587, 3.562, 21.028], [5.599, 5.246, 24.7], [7.374, 2.141, 20.55], [0.356, 7.314, 20.661], [7.345, 7.646, 22.692], [0.348, 6.393, 24.277], [0.344, 7.645, 22.692], [9.096, 7.688, 24.65], [5.61, 8.779, 21.024], [2.115, 10.054, 19.309], [5.598, 10.497, 24.699], [2.146, 4.841, 19.274], [2.07, 1.002, 20.83], [2.095, 6.27, 20.769], [8.993, 3.536, 21.006], [2.094, 7.687, 24.652], [7.562, 0.84, 18.896], [2.096, 9.057, 23.178], [7.348, 6.393, 24.276], [3.841, 7.645, 22.693], [2.029, 9.315, 13.492], [0.347, 1.144, 24.274], [0.346, 10.171, 22.886], [0.351, 2.108, 20.566], [5.605, 6.266, 20.9], [9.116, 0.992, 20.827], [0.375, 6.271, 18.823], [0.343, 2.395, 22.69], [3.913, 6.058, 19.008], [7.262, 6.032, 18.955], [9.084, 4.776, 19.307], [7.303, 7.472, 20.558], [9.096, 10.496, 24.7], [3.84, 2.395, 22.69], [5.568, 4.877, 19.473], [0.348, 4.922, 22.887], [2.097, 10.496, 24.7], [9.394, 4.622, 17.223], [5.594, 2.438, 24.645], [2.195, 3.555, 20.985], [3.893, 7.486, 20.551], [2.099, 5.245, 24.701], [3.847, 1.144, 24.275], [9.094, 2.438, 24.646], [3.847, 4.922, 22.886], [5.594, 7.688, 24.648], [9.097, 3.809, 23.174], [7.291, 3.535, 19.012], [7.347, 1.145, 24.273], [3.846, 10.171, 22.886], [0.342, 3.652, 19.286], [1.817, 9.087, 17.225], [5.596, 9.059, 23.175], [3.796, 2.157, 20.515], [7.342, 2.397, 22.689], [3.9, 3.556, 18.985], [9.098, 10.033, 19.332], [9.098, 5.247, 24.7], [9.026, 8.801, 21.016], [7.348, 4.924, 22.884], [5.585, 1.073, 20.54], [10.135, 10.326, 14.843], [7.784, 6.796, 16.461], [5.567, 0.089, 17.161], [0.347, 8.748, 19.281], [10.234, 3.51, 12.55], [5.43, 3.08, 15.088], [0.284, 6.597, 16.183], [6.364, 4.848, 13.378], [0.434, 7.978, 17.489], [4.259, 8.628, 15.988], [6.414, 1.405, 13.059], [3.299, 2.32, 16.552], [2.817, 0.614, 13.588], [7.304, 2.217, 16.731], [8.854, 2.352, 14.534], [5.489, 5.634, 15.868], [3.591, 0.89, 18.854], [0.394, 4.061, 15.127]]}, "structure_after_r2SCAN": {"cell_angstrom": [10.5, 10.5, 30.0], "elements": "Si O O Si Si O O O O Si O O O Si O Si O Si O O O O Si O Si Si Si Si O O Si O O O Si Si Si Si O O O O Si O O O Si O O O O O O O O Si O O O O O O O O O Si O Si O Si O Si O O O Hf O O Hf O Hf Hf Hf O O Hf Hf O Hf O O O Hf O Hf O O O O O Hf Hf O O Hf O Hf O O O O O O Hf Hf O O Hf O O O O O Hf O Hf O O O Hf O Hf O O O Hf Hf O O Hf O O O O Ba Ba O O O O O O Ti Ba Ba Ba Ti Ba O O O O", "tags": "011110101110101011011100011100110011010010000101001111111101111000100001212211212121211222211211112122212211112111122122121122222212211212112121111111111111111111", "positions_angstrom": [[6.169, 8.598, 8.68], [8.224, 9.815, 13.327], [9.608, 3.115, 9.929], [10.304, 9.779, 10.291], [7.862, 5.479, 12.944], [3.147, 6.063, 6.921], [2.677, 5.177, 11.329], [7.966, 6.501, 6.178], [5.47, 8.02, 9.975], [7.272, 8.53, 13.439], [4.173, 8.741, 18.945], [3.481, 0.656, 8.341], [7.888, 7.084, 12.907], [1.668, 5.991, 7.611], [5.985, 8.863, 12.423], [1.436, 3.488, 6.312], [1.967, 4.471, 17.164], [2.028, 8.837, 11.94], [7.749, 8.847, 8.871], [4.389, 0.324, 14.383], [5.048, 1.33, 10.352], [1.436, 7.389, 11.626], [9.06, 3.06, 6.658], [9.16, 4.525, 7.302], [2.323, 1.757, 8.528], [9.756, 4.154, 11.157], [4.081, 5.07, 12.142], [1.579, 6.124, 10.634], [2.502, 4.258, 5.299], [5.231, 5.897, 5.521], [9.151, 8.18, 9.179], [8.32, 4.825, 11.519], [0.892, 1.212, 9.05], [1.892, 6.64, 9.091], [4.961, 8.055, 11.488], [9.831, 3.586, 14.087], [6.396, 6.218, 6.665], [0.569, 4.888, 16.436], [6.425, 4.864, 7.602], [9.197, 1.808, 7.691], [8.891, 4.963, 14.1], [5.918, 7.503, 7.52], [6.14, 3.351, 7.025], [2.119, 2.193, 6.976], [5.834, 2.175, 8.095], [2.94, 2.792, 9.63], [3.899, 4.96, 5.948], [3.575, 8.898, 11.471], [10.445, 3.09, 5.717], [4.702, 3.563, 6.276], [9.694, 8.902, 17.108], [1.162, 9.955, 11.117], [0.205, 5.322, 10.601], [1.83, 1.288, 14.779], [4.785, 6.52, 11.932], [3.919, 2.436, 10.898], [4.742, 3.757, 11.384], [9.325, 0.588, 10.223], [7.493, 2.953, 6.142], [3.989, 4.798, 13.737], [9.436, 8.45, 10.777], [10.38, 9.189, 8.738], [3.187, 1.745, 12.127], [9.209, 6.753, 8.509], [0.376, 6.528, 6.69], [5.028, 0.92, 8.759], [6.737, 8.32, 14.918], [9.854, 1.72, 9.173], [5.696, 10.062, 8.259], [9.309, 6.097, 7.06], [1.32, 4.409, 7.672], [5.415, 4.588, 14.619], [7.58, 10.074, 22.825], [7.538, 8.706, 18.96], [2.326, 2.338, 24.59], [5.83, 3.71, 23.115], [9.335, 6.157, 20.67], [0.571, 0.649, 18.889], [4.082, 6.294, 24.218], [2.412, 8.706, 20.941], [2.33, 3.708, 23.117], [5.859, 10.06, 19.003], [9.329, 8.96, 23.118], [5.819, 3.467, 20.969], [5.833, 5.148, 24.641], [7.609, 2.052, 20.499], [0.586, 7.22, 20.603], [7.579, 7.548, 22.633], [0.582, 6.295, 24.218], [0.577, 7.547, 22.633], [9.33, 7.59, 24.591], [5.84, 8.688, 20.954], [2.341, 9.965, 19.277], [5.832, 10.398, 24.64], [2.377, 4.745, 19.208], [2.296, 0.9, 20.792], [2.32, 6.168, 20.698], [9.228, 3.436, 20.939], [2.327, 7.588, 24.593], [7.796, 0.75, 18.848], [2.329, 8.959, 23.119], [7.582, 6.295, 24.217], [4.075, 7.547, 22.634], [1.964, 9.345, 13.466], [0.58, 1.046, 24.215], [0.58, 10.073, 22.827], [0.581, 2.018, 20.515], [5.836, 6.173, 20.843], [9.349, 0.891, 20.785], [0.603, 6.192, 18.756], [0.576, 2.297, 22.631], [4.144, 5.968, 18.951], [7.496, 5.945, 18.901], [9.311, 4.684, 19.25], [7.537, 7.373, 20.502], [9.33, 10.398, 24.641], [4.074, 2.297, 22.632], [5.799, 4.787, 19.424], [0.582, 4.824, 22.828], [2.331, 10.397, 24.642], [9.617, 4.54, 17.162], [5.827, 2.34, 24.586], [2.425, 3.456, 20.915], [4.122, 7.388, 20.49], [2.333, 5.147, 24.642], [4.08, 1.046, 24.216], [9.327, 2.34, 24.587], [4.08, 4.823, 22.828], [5.828, 7.589, 24.589], [9.33, 3.711, 23.115], [7.516, 3.443, 18.951], [7.581, 1.046, 24.214], [4.079, 10.073, 22.828], [0.571, 3.563, 19.232], [2.031, 9.012, 17.17], [5.83, 8.961, 23.117], [4.027, 2.066, 20.468], [7.576, 2.299, 22.63], [4.136, 3.459, 18.922], [9.328, 9.945, 19.299], [9.331, 5.148, 24.641], [9.259, 8.699, 20.958], [7.581, 4.826, 22.825], [5.819, 0.986, 20.491], [10.23, 10.3, 14.873], [7.993, 6.739, 16.429], [5.784, 0.02, 17.124], [0.577, 8.664, 19.226], [10.312, 3.445, 12.506], [5.569, 3.031, 15.042], [0.514, 6.514, 16.119], [6.453, 4.816, 13.329], [0.659, 7.888, 17.435], [4.449, 8.525, 16.028], [6.496, 1.325, 13.076], [3.508, 2.188, 16.554], [2.872, 0.589, 13.589], [7.454, 2.13, 16.703], [9.01, 2.272, 14.522], [5.64, 5.606, 15.815], [3.82, 0.791, 18.824], [0.567, 4.009, 15.038]]}, "run_times": ["melt and quench of 2 cells with the learned potential PET-MAD, 64 runs (162 atoms): 2,388 to 5,431 s each on 4 vCPUs (AMD EPYC, Intel Xeon).", "r²SCAN relaxation, 127 runs (162 atoms): 102 to 823 s each on 16 vCPUs (AMD EPYC, Intel Xeon).", "HSE06 single point, 4 runs (162 atoms): 502 to 1,070 s each on 16 vCPUs (AMD EPYC, Intel Xeon)."]}